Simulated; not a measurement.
{"material": "amorphous Ga₀.₆Nb₀.₄O₁.₉ on 4H-SiC", "family": "amorphous insulators on GaN and silicon carbide", "design": {"channel": "4H-SiC", "host": "Ga", "guest": "Nb", "share": 0.4, "nitrogen": 0}, "what": "one periodic stack of amorphous Ga₀.₆Nb₀.₄O₁.₉ and 4H-SiC(0001), with two interfaces", "formula": "Ga22Nb14C120H24O80Si120", "method": "Quenched from the melt with the learned potential PET-MAD, and partly relaxed in r²SCAN with the channel's inner planes held. The barriers use this stack's line-up, HSE06 edges for the channel, and dielectric-dependent PBE0 edges for the vibrating glass. The channel is two mirrored halves, whose backs are capped with hydrogen and face each other across a gap.", "check_against_measurements": {"summary": "Barriers for holes were compared with 18 photoemission values from three groups, mostly of simple oxides on GaN. A change of insulator within one group's values was 0.63 eV off, against 1.03 eV for predicting no change, but among the metal oxides alone it was hardly better than predicting no change. Barriers for electrons failed the same check (1.6 eV off, no better than no change), and oxynitrides, the interface's own dipole and the other properties are unchecked.", "properties": {"barrier for holes": {"bar": "missed, with an error in a change of 0.63 eV, where 0.5 was allowed and predicting no change gives 1.03", "least_change_taken_as_resolved": "0.65 eV"}}, "failed": {"barrier for electrons": "an error in a change of 1.63 eV, against a bar of 0.50 and 1.60 for predicting no change"}}, "known_limit": "Against 12 measured cases on GaN and SiC, ten of this method's conduction edges were within about 0.8 eV, as often high as low. MgO's was about 3 eV too low, and that of an oxide of Al and Ti 1.5 eV too high. So a change in the barrier for electrons between insulators was no better than predicting none.", "caveats": ["By our own rule, a cell is partly crystallised if its cations' strongest Bragg peak is over half a perfect crystal's. Glassy ones have 0.15 to 0.4 of it, and some lie between.", "The hybrid's gaps of these glasses can miss those of real films by about 2 eV either way. Silica's is 9.9 eV against a measured 8.9 (Afanas'ev and Stesmans, 2000), and MgO's barriers on GaN are 2.3 eV for holes and 0.1 for electrons, against a measured 1.2 and 2.8 (Supardan and colleagues, 2019)."], "quench_ps": 13.8, "partly_crystallised": false, "strongest_bragg_peak_of_the_cations": 0.328, "barriers_ev": {"electrons": 0.656, "holes": 1.882}, "r2scan_gap_at_one_k_point_ev": 2.388, "largest_force_left_ev_angstrom": 0.037, "structure_from_learned_potential": {"lattice_angstrom": [[9.228, 5.328, 0.0], [-9.228, 5.328, 0.0], [0.0, 0.0, 48.096]], "sites_fractional": [["Si", 0.9975, 0.5008, 0.5689], ["Si", 0.1682, 0.835, 0.5684], ["Si", 0.9984, 0.9995, 0.5702], ["Si", 0.1645, 0.3298, 0.5692], ["Si", 0.3254, 0.6598, 0.5715], ["Si", 0.3331, 0.1659, 0.5699], ["Si", 0.4961, 0.4987, 0.5707], ["Si", 0.6653, 0.8355, 0.5704], ["Si", 0.5003, 0.998, 0.5698], ["Si", 0.6666, 0.3335, 0.5701], ["Si", 0.8355, 0.6689, 0.5695], ["Si", 0.8322, 0.1663, 0.5692], ["C", 0.1644, 0.6662, 0.5566], ["C", 0.3354, 1.0, 0.5565], ["C", 0.1653, 0.1643, 0.5567], ["C", 0.3304, 0.4978, 0.5569], ["C", 0.4956, 0.8289, 0.5578], ["C", 0.4995, 0.3339, 0.5573], ["C", 0.6661, 0.6675, 0.5581], ["C", 0.8326, 0.9999, 0.5566], ["C", 0.6651, 0.1649, 0.5567], ["C", 0.8323, 0.5012, 0.5564], ["C", 0.0011, 0.8354, 0.5565], ["C", 0.9988, 0.3339, 0.5567], ["Si", 0.1664, 0.6664, 0.5174], ["Si", 0.334, 0.0001, 0.5173], ["Si", 0.1664, 0.1661, 0.5175], ["Si", 0.3328, 0.4997, 0.5177], ["Si", 0.499, 0.8323, 0.5179], ["Si", 0.4999, 0.3336, 0.5179], ["Si", 0.6664, 0.6667, 0.518], ["Si", 0.8332, 0.9999, 0.5175], ["Si", 0.6661, 0.1661, 0.5175], ["Si", 0.8331, 0.5003, 0.5173], ["Si", 0.0002, 0.8339, 0.5173], ["Si", 0.9997, 0.3335, 0.5174], ["C", 0.1667, 0.5, 0.5045], ["C", 0.3333, 0.8333, 0.5045], ["C", 0.1667, 1.0, 0.5045], ["C", 0.3333, 0.3333, 0.5045], ["C", 0.5, 0.6667, 0.5045], ["C", 0.5, 0.1667, 0.5045], ["C", 0.6667, 0.5, 0.5045], ["C", 0.8333, 0.8333, 0.5045], ["C", 0.6667, 1.0, 0.5045], ["C", 0.8333, 0.3333, 0.5045], ["C", 0.0, 0.6667, 0.5045], ["C", 0.0, 0.1667, 0.5045], ["Si", 0.1667, 0.5, 0.4651], ["Si", 0.3333, 0.8333, 0.4651], ["Si", 0.1667, 1.0, 0.4651], ["Si", 0.3333, 0.3333, 0.4651], ["Si", 0.5, 0.6667, 0.4651], ["Si", 0.5, 0.1667, 0.4651], ["Si", 0.6667, 0.5, 0.4651], ["Si", 0.8333, 0.8333, 0.4651], ["Si", 0.6667, 1.0, 0.4651], ["Si", 0.8333, 0.3333, 0.4651], ["Si", 0.0, 0.6667, 0.4651], ["Si", 0.0, 0.1667, 0.4651], ["C", 0.1667, 0.6667, 0.452], ["C", 0.3333, 0.0, 0.452], ["C", 0.1667, 0.1667, 0.452], ["C", 0.3333, 0.5, 0.452], ["C", 0.5, 0.8333, 0.452], ["C", 0.5, 0.3333, 0.452], ["C", 0.6667, 0.6667, 0.452], ["C", 0.8333, 0.0, 0.452], ["C", 0.6667, 0.1667, 0.452], ["C", 0.8333, 0.5, 0.452], ["C", 0.0, 0.8333, 0.452], ["C", 0.0, 0.3333, 0.452], ["Si", 0.1667, 0.6667, 0.4127], ["Si", 0.3333, 0.0, 0.4127], ["Si", 0.1667, 0.1667, 0.4127], ["Si", 0.3333, 0.5, 0.4127], ["Si", 0.5, 0.8333, 0.4127], ["Si", 0.5, 0.3333, 0.4127], ["Si", 0.6667, 0.6667, 0.4127], ["Si", 0.8333, 0.0, 0.4127], ["Si", 0.6667, 0.1667, 0.4127], ["Si", 0.8333, 0.5, 0.4127], ["Si", 0.0, 0.8333, 0.4127], ["Si", 0.0, 0.3333, 0.4127], ["C", 1.0, 0.5, 0.3998], ["C", 0.1667, 0.8333, 0.3998], ["C", 0.0, 0.0, 0.3998], ["C", 0.1667, 0.3333, 0.3998], ["C", 0.3333, 0.6667, 0.3998], ["C", 0.3333, 0.1667, 0.3998], ["C", 0.5, 0.5, 0.3998], ["C", 0.6667, 0.8333, 0.3998], ["C", 0.5, 1.0, 0.3998], ["C", 0.6667, 0.3333, 0.3998], ["C", 0.8333, 0.6667, 0.3998], ["C", 0.8333, 0.1667, 0.3998], ["Si", 1.0, 0.5, 0.3604], ["Si", 0.1667, 0.8333, 0.3604], ["Si", 0.0, 0.0, 0.3604], ["Si", 0.1667, 0.3333, 0.3604], ["Si", 0.3333, 0.6667, 0.3604], ["Si", 0.3333, 0.1667, 0.3604], ["Si", 0.5, 0.5, 0.3604], ["Si", 0.6667, 0.8333, 0.3604], ["Si", 0.5, 1.0, 0.3604], ["Si", 0.6667, 0.3333, 0.3604], ["Si", 0.8333, 0.6667, 0.3604], ["Si", 0.8333, 0.1667, 0.3604], ["C", 0.1667, 0.6667, 0.3473], ["C", 0.3333, 0.0, 0.3473], ["C", 0.1667, 0.1667, 0.3473], ["C", 0.3333, 0.5, 0.3473], ["C", 0.5, 0.8333, 0.3473], ["C", 0.5, 0.3333, 0.3473], ["C", 0.6667, 0.6667, 0.3473], ["C", 0.8333, 0.0, 0.3473], ["C", 0.6667, 0.1667, 0.3473], ["C", 0.8333, 0.5, 0.3473], ["C", 0.0, 0.8333, 0.3473], ["C", 0.0, 0.3333, 0.3473], ["H", 0.1667, 0.6667, 0.325], ["H", 0.3333, 0.0, 0.325], ["H", 0.1667, 0.1667, 0.325], ["H", 0.3333, 0.5, 0.325], ["H", 0.5, 0.8333, 0.325], ["H", 0.5, 0.3333, 0.325], ["H", 0.6667, 0.6667, 0.325], ["H", 0.8333, 0.0, 0.325], ["H", 0.6667, 0.1667, 0.325], ["H", 0.8333, 0.5, 0.325], ["H", 0.0, 0.8333, 0.325], ["H", 0.0, 0.3333, 0.325], ["Si", 0.997, 0.5038, 0.0008], ["Si", 0.1664, 0.84, 0.9992], ["Si", 0.0008, 0.0056, 0.0012], ["Si", 0.1708, 0.3449, 0.999], ["Si", 0.3334, 0.6747, 0.0001], ["Si", 0.3307, 0.1719, 0.999], ["Si", 0.5001, 0.504, 0.9993], ["Si", 0.6706, 0.8397, 0.9987], ["Si", 0.4972, 0.0029, 0.0006], ["Si", 0.6665, 0.3374, 0.0002], ["Si", 0.8325, 0.6709, 0.0005], ["Si", 0.8336, 0.1737, 0.0008], ["C", 0.1653, 0.6718, 0.0128], ["C", 0.3317, 0.0053, 0.013], ["C", 0.1668, 0.175, 0.0126], ["C", 0.3359, 0.5077, 0.0126], ["C", 0.5021, 0.8377, 0.0125], ["C", 0.4992, 0.3365, 0.0125], ["C", 0.666, 0.6705, 0.0127], ["C", 0.8338, 0.0058, 0.0131], ["C", 0.6648, 0.1701, 0.013], ["C", 0.8319, 0.5039, 0.0134], ["C", 0.9996, 0.8367, 0.0131], ["C", 0.0025, 0.3391, 0.0131], ["Si", 0.1664, 0.6677, 0.0522], ["Si", 0.3328, 0.001, 0.0522], ["Si", 0.1668, 0.1686, 0.0521], ["Si", 0.3339, 0.5013, 0.0521], ["Si", 0.5005, 0.8337, 0.0521], ["Si", 0.4997, 0.3336, 0.052], ["Si", 0.6663, 0.6672, 0.0521], ["Si", 0.8332, 0.0008, 0.0523], ["Si", 0.666, 0.1671, 0.0524], ["Si", 0.833, 0.5008, 0.0525], ["Si", 0.0001, 0.8335, 0.0524], ["Si", 0.001, 0.3341, 0.0524], ["C", 0.1667, 0.5, 0.0653], ["C", 0.3333, 0.8333, 0.0653], ["C", 0.1667, 1.0, 0.0653], ["C", 0.3333, 0.3333, 0.0653], ["C", 0.5, 0.6667, 0.0653], ["C", 0.5, 0.1667, 0.0653], ["C", 0.6667, 0.5, 0.0653], ["C", 0.8333, 0.8333, 0.0653], ["C", 0.6667, 1.0, 0.0653], ["C", 0.8333, 0.3333, 0.0653], ["C", 0.0, 0.6667, 0.0653], ["C", 0.0, 0.1667, 0.0653], ["Si", 0.1667, 0.5, 0.1047], ["Si", 0.3333, 0.8333, 0.1047], ["Si", 0.1667, 1.0, 0.1047], ["Si", 0.3333, 0.3333, 0.1047], ["Si", 0.5, 0.6667, 0.1047], ["Si", 0.5, 0.1667, 0.1047], ["Si", 0.6667, 0.5, 0.1047], ["Si", 0.8333, 0.8333, 0.1047], ["Si", 0.6667, 1.0, 0.1047], ["Si", 0.8333, 0.3333, 0.1047], ["Si", 0.0, 0.6667, 0.1047], ["Si", 0.0, 0.1667, 0.1047], ["C", 0.1667, 0.6667, 0.1178], ["C", 0.3333, 0.0, 0.1178], ["C", 0.1667, 0.1667, 0.1178], ["C", 0.3333, 0.5, 0.1178], ["C", 0.5, 0.8333, 0.1178], ["C", 0.5, 0.3333, 0.1178], ["C", 0.6667, 0.6667, 0.1178], ["C", 0.8333, 0.0, 0.1178], ["C", 0.6667, 0.1667, 0.1178], ["C", 0.8333, 0.5, 0.1178], ["C", 0.0, 0.8333, 0.1178], ["C", 0.0, 0.3333, 0.1178], ["Si", 0.1667, 0.6667, 0.1571], ["Si", 0.3333, 0.0, 0.1571], ["Si", 0.1667, 0.1667, 0.1571], ["Si", 0.3333, 0.5, 0.1571], ["Si", 0.5, 0.8333, 0.1571], ["Si", 0.5, 0.3333, 0.1571], ["Si", 0.6667, 0.6667, 0.1571], ["Si", 0.8333, 0.0, 0.1571], ["Si", 0.6667, 0.1667, 0.1571], ["Si", 0.8333, 0.5, 0.1571], ["Si", 0.0, 0.8333, 0.1571], ["Si", 0.0, 0.3333, 0.1571], ["C", 1.0, 0.5, 0.17], ["C", 0.1667, 0.8333, 0.17], ["C", 0.0, 0.0, 0.17], ["C", 0.1667, 0.3333, 0.17], ["C", 0.3333, 0.6667, 0.17], ["C", 0.3333, 0.1667, 0.17], ["C", 0.5, 0.5, 0.17], ["C", 0.6667, 0.8333, 0.17], ["C", 0.5, 1.0, 0.17], ["C", 0.6667, 0.3333, 0.17], ["C", 0.8333, 0.6667, 0.17], ["C", 0.8333, 0.1667, 0.17], ["Si", 1.0, 0.5, 0.2094], ["Si", 0.1667, 0.8333, 0.2094], ["Si", 0.0, 0.0, 0.2094], ["Si", 0.1667, 0.3333, 0.2094], ["Si", 0.3333, 0.6667, 0.2094], ["Si", 0.3333, 0.1667, 0.2094], ["Si", 0.5, 0.5, 0.2094], ["Si", 0.6667, 0.8333, 0.2094], ["Si", 0.5, 1.0, 0.2094], ["Si", 0.6667, 0.3333, 0.2094], ["Si", 0.8333, 0.6667, 0.2094], ["Si", 0.8333, 0.1667, 0.2094], ["C", 0.1667, 0.6667, 0.2225], ["C", 0.3333, 0.0, 0.2225], ["C", 0.1667, 0.1667, 0.2225], ["C", 0.3333, 0.5, 0.2225], ["C", 0.5, 0.8333, 0.2225], ["C", 0.5, 0.3333, 0.2225], ["C", 0.6667, 0.6667, 0.2225], ["C", 0.8333, 0.0, 0.2225], ["C", 0.6667, 0.1667, 0.2225], ["C", 0.8333, 0.5, 0.2225], ["C", 0.0, 0.8333, 0.2225], ["C", 0.0, 0.3333, 0.2225], ["H", 0.1667, 0.6667, 0.2448], ["H", 0.3333, 0.0, 0.2448], ["H", 0.1667, 0.1667, 0.2448], ["H", 0.3333, 0.5, 0.2448], ["H", 0.5, 0.8333, 0.2448], ["H", 0.5, 0.3333, 0.2448], ["H", 0.6667, 0.6667, 0.2448], ["H", 0.8333, 0.0, 0.2448], ["H", 0.6667, 0.1667, 0.2448], ["H", 0.8333, 0.5, 0.2448], ["H", 0.0, 0.8333, 0.2448], ["H", 0.0, 0.3333, 0.2448], ["O", 0.551, 0.8827, 0.6625], ["O", 0.9617, 0.337, 0.8177], ["Ga", 0.0201, 0.6956, 0.6245], ["O", 0.4418, 0.1967, 0.8716], ["Nb", 0.8325, 0.2988, 0.9351], ["O", 0.6205, 0.2886, 0.7023], ["O", 0.184, 0.2081, 0.9202], ["Ga", 0.4684, 0.1367, 0.7194], ["O", 0.8589, 0.6874, 0.6036], ["O", 0.4682, 0.3392, 0.6524], ["Nb", 0.6794, 0.5033, 0.9391], ["O", 0.3308, 0.0193, 0.6578], ["O", 0.8318, 0.1251, 0.9165], ["O", 0.7035, 0.172, 0.6483], ["Nb", 0.3425, 0.3228, 0.7369], ["O", 0.9352, 0.4539, 0.7027], ["O", 0.5166, 0.4907, 0.7398], ["O", 0.1496, 0.1725, 0.656], ["O", 0.9887, 0.4958, 0.9667], ["Ga", 0.468, 0.1841, 0.9086], ["Ga", 0.2636, 0.7893, 0.7231], ["O", 0.9857, 0.6305, 0.804], ["O", 0.5267, 0.0635, 0.8122], ["O", 0.3754, 0.5393, 0.9115], ["Nb", 0.0722, 0.3096, 0.8437], ["O", 0.3268, 0.1803, 0.7068], ["Ga", 0.6333, 0.6399, 0.7133], ["O", 0.8053, 0.467, 0.9205], ["O", 0.6687, 0.6759, 0.6449], ["Nb", 0.4891, 0.5157, 0.6446], ["O", 0.1754, 0.8539, 0.9649], ["O", 0.9928, 0.5064, 0.6039], ["O", 0.7352, 0.1097, 0.7004], ["O", 0.6679, 0.8198, 0.7187], ["Ga", 0.3345, 0.3777, 0.9374], ["O", 0.8199, 0.4483, 0.6567], ["Ga", 0.8337, 0.8438, 0.945], ["O", 0.2912, 0.7859, 0.8198], ["O", 0.4972, 0.9927, 0.6053], ["Nb", 0.5579, 0.2082, 0.8423], ["O", 0.15, 0.3112, 0.6032], ["O", 0.6941, 0.6737, 0.9216], ["O", 0.6883, 0.8479, 0.965], ["Ga", 0.5596, 0.2166, 0.7835], ["O", 0.4882, 0.8924, 0.9156], ["Ga", 0.5805, 0.9064, 0.7029], ["O", 0.3287, 0.1512, 0.6033], ["O", 0.9597, 0.776, 0.6525], ["Nb", 0.7764, 0.2887, 0.687], ["O", 0.0003, 0.9956, 0.9674], ["Nb", 0.5748, 0.6871, 0.8893], ["O", 0.7356, 0.3682, 0.8404], ["Ga", 0.8231, 0.3437, 0.6253], ["O", 0.2446, 0.2573, 0.77], ["O", 0.2012, 0.2656, 0.8275], ["O", 0.4575, 0.2549, 0.8126], ["Nb", 0.0233, 0.1766, 0.6318], ["O", 0.4414, 0.1844, 0.7544], ["O", 0.2164, 0.7897, 0.7603], ["Ga", 0.3133, 0.5326, 0.6931], ["O", 0.1517, 0.479, 0.864], ["O", 0.5933, 0.8299, 0.8168], ["Ga", 0.2608, 0.1787, 0.8027], ["O", 0.4824, 0.4988, 0.6043], ["O", 0.3519, 0.6988, 0.7084], ["O", 0.4998, 0.4936, 0.965], ["O", 0.2972, 0.5069, 0.6539], ["O", 0.7042, 0.8836, 0.8847], ["Ga", 0.1597, 0.0415, 0.9413], ["O", 0.9794, 0.16, 0.8688], ["Ga", 0.8399, 0.8232, 0.631], ["O", 0.5904, 0.0502, 0.8613], ["O", 0.9878, 0.9979, 0.6047], ["O", 0.4974, 0.36, 0.922], ["O", 0.1759, 0.841, 0.6033], ["O", 0.4455, 0.959, 0.7178], ["O", 0.1011, 0.7579, 0.7051], ["O", 0.4243, 0.7323, 0.8679], ["Ga", 0.1509, 0.5258, 0.9467], ["O", 0.6814, 0.3521, 0.9659], ["Ga", 0.8625, 0.4317, 0.8085], ["O", 0.3028, 0.6427, 0.6048], ["Ga", 0.1666, 0.5308, 0.6321], ["O", 0.0185, 0.387, 0.9211], ["O", 0.9769, 0.94, 0.9179], ["Ga", 0.9945, 0.1159, 0.9049], ["O", 0.679, 0.3356, 0.6032], ["Nb", 0.6543, 0.9879, 0.6335], ["O", 0.8312, 0.1945, 0.9673], ["O", 0.2288, 0.3757, 0.7164], ["Ga", 0.267, 0.6015, 0.8899], ["Ga", 0.6586, 0.0249, 0.8964], ["O", 0.4803, 0.9875, 0.9668], ["O", 0.4927, 0.5493, 0.6864], ["Ga", 0.3168, 0.1743, 0.6679], ["Nb", 0.4868, 0.8753, 0.8352], ["O", 0.3146, 0.1774, 0.9653], ["O", 0.1074, 0.6412, 0.6513], ["O", 0.8408, 0.0009, 0.6454], ["O", 0.3181, 0.6834, 0.9657], ["O", 0.8329, 0.1694, 0.6035], ["O", 0.309, 0.013, 0.9218], ["O", 0.8229, 0.6705, 0.9658], ["O", 0.6419, 0.1867, 0.9137], ["O", 0.6063, 0.5918, 0.8646], ["Nb", 0.159, 0.7972, 0.7957], ["Nb", 0.9454, 0.6289, 0.684], ["O", 0.7435, 0.3475, 0.7797], ["O", 0.7942, 0.6287, 0.7019], ["O", 0.191, 0.3799, 0.9644], ["O", 0.2073, 0.676, 0.9187], ["Nb", 0.344, 0.8638, 0.9392], ["Ga", 0.337, 0.0059, 0.6215], ["O", 0.9981, 0.3325, 0.6442], ["O", 0.1732, 0.9775, 0.8019], ["O", 0.6698, 0.8549, 0.6044]]}, "structure_after_r2scan": {"lattice_angstrom": [[9.228, 5.328, 0.0], [-9.228, 5.328, 0.0], [0.0, 0.0, 48.096]], "sites_fractional": [["Si", 0.9973, 0.4979, 0.5688], ["Si", 0.1681, 0.8325, 0.5682], ["Si", 0.9993, 0.9975, 0.5698], ["Si", 0.1648, 0.3274, 0.5692], ["Si", 0.3253, 0.657, 0.5715], ["Si", 0.3335, 0.1638, 0.5699], ["Si", 0.4963, 0.4965, 0.5708], ["Si", 0.6654, 0.833, 0.5699], ["Si", 0.5013, 0.9959, 0.5694], ["Si", 0.6664, 0.3314, 0.5702], ["Si", 0.8363, 0.6669, 0.5695], ["Si", 0.8327, 0.164, 0.5692], ["C", 0.1643, 0.6638, 0.5566], ["C", 0.3357, 0.998, 0.5565], ["C", 0.1661, 0.1629, 0.5566], ["C", 0.3307, 0.4958, 0.557], ["C", 0.4955, 0.8266, 0.5576], ["C", 0.4997, 0.3321, 0.5574], ["C", 0.6664, 0.6653, 0.5582], ["C", 0.833, 0.998, 0.5566], ["C", 0.6658, 0.1635, 0.5567], ["C", 0.8322, 0.4989, 0.5565], ["C", 0.0014, 0.8334, 0.5563], ["C", 0.9992, 0.3318, 0.5568], ["Si", 0.1663, 0.666, 0.5174], ["Si", 0.3341, 0.9998, 0.5173], ["Si", 0.1666, 0.1659, 0.5175], ["Si", 0.3328, 0.4992, 0.5178], ["Si", 0.4987, 0.8317, 0.5179], ["Si", 0.4999, 0.3333, 0.5179], ["Si", 0.6665, 0.6663, 0.5181], ["Si", 0.8333, 0.9997, 0.5174], ["Si", 0.6662, 0.1659, 0.5175], ["Si", 0.833, 0.5, 0.5174], ["Si", 0.0003, 0.8336, 0.5172], ["Si", 0.9998, 0.3331, 0.5174], ["C", 0.1667, 0.5, 0.5045], ["C", 0.3333, 0.8333, 0.5045], ["C", 0.1667, 1.0, 0.5045], ["C", 0.3333, 0.3333, 0.5045], ["C", 0.5, 0.6667, 0.5045], ["C", 0.5, 0.1667, 0.5045], ["C", 0.6667, 0.5, 0.5045], ["C", 0.8333, 0.8333, 0.5045], ["C", 0.6667, 1.0, 0.5045], ["C", 0.8333, 0.3333, 0.5045], ["C", 0.0, 0.6667, 0.5045], ["C", 0.0, 0.1667, 0.5045], ["Si", 0.1667, 0.5, 0.4651], ["Si", 0.3333, 0.8333, 0.4651], ["Si", 0.1667, 1.0, 0.4651], ["Si", 0.3333, 0.3333, 0.4651], ["Si", 0.5, 0.6667, 0.4651], ["Si", 0.5, 0.1667, 0.4651], ["Si", 0.6667, 0.5, 0.4651], ["Si", 0.8333, 0.8333, 0.4651], ["Si", 0.6667, 1.0, 0.4651], ["Si", 0.8333, 0.3333, 0.4651], ["Si", 0.0, 0.6667, 0.4651], ["Si", 0.0, 0.1667, 0.4651], ["C", 0.1667, 0.6667, 0.452], ["C", 0.3333, 0.0, 0.452], ["C", 0.1667, 0.1667, 0.452], ["C", 0.3333, 0.5, 0.452], ["C", 0.5, 0.8333, 0.452], ["C", 0.5, 0.3333, 0.452], ["C", 0.6667, 0.6667, 0.452], ["C", 0.8333, 0.0, 0.452], ["C", 0.6667, 0.1667, 0.452], ["C", 0.8333, 0.5, 0.452], ["C", 0.0, 0.8333, 0.452], ["C", 0.0, 0.3333, 0.452], ["Si", 0.1667, 0.6667, 0.4127], ["Si", 0.3333, 0.0, 0.4127], ["Si", 0.1667, 0.1667, 0.4127], ["Si", 0.3333, 0.5, 0.4127], ["Si", 0.5, 0.8333, 0.4127], ["Si", 0.5, 0.3333, 0.4127], ["Si", 0.6667, 0.6667, 0.4127], ["Si", 0.8333, 0.0, 0.4127], ["Si", 0.6667, 0.1667, 0.4127], ["Si", 0.8333, 0.5, 0.4127], ["Si", 0.0, 0.8333, 0.4127], ["Si", 0.0, 0.3333, 0.4127], ["C", 1.0, 0.5, 0.3998], ["C", 0.1667, 0.8333, 0.3998], ["C", 0.0, 0.0, 0.3998], ["C", 0.1667, 0.3333, 0.3998], ["C", 0.3333, 0.6667, 0.3998], ["C", 0.3333, 0.1667, 0.3998], ["C", 0.5, 0.5, 0.3998], ["C", 0.6667, 0.8333, 0.3998], ["C", 0.5, 1.0, 0.3998], ["C", 0.6667, 0.3333, 0.3998], ["C", 0.8333, 0.6667, 0.3998], ["C", 0.8333, 0.1667, 0.3998], ["Si", 1.0, 0.5, 0.3604], ["Si", 0.1667, 0.8333, 0.3604], ["Si", 0.0, 0.0, 0.3604], ["Si", 0.1667, 0.3333, 0.3604], ["Si", 0.3333, 0.6667, 0.3604], ["Si", 0.3333, 0.1667, 0.3604], ["Si", 0.5, 0.5, 0.3604], ["Si", 0.6667, 0.8333, 0.3604], ["Si", 0.5, 1.0, 0.3604], ["Si", 0.6667, 0.3333, 0.3604], ["Si", 0.8333, 0.6667, 0.3604], ["Si", 0.8333, 0.1667, 0.3604], ["C", 0.1667, 0.6667, 0.3473], ["C", 0.3333, 0.0, 0.3473], ["C", 0.1667, 0.1667, 0.3473], ["C", 0.3333, 0.5, 0.3473], ["C", 0.5, 0.8333, 0.3473], ["C", 0.5, 0.3333, 0.3473], ["C", 0.6667, 0.6667, 0.3473], ["C", 0.8333, 0.0, 0.3473], ["C", 0.6667, 0.1667, 0.3473], ["C", 0.8333, 0.5, 0.3473], ["C", 0.0, 0.8333, 0.3473], ["C", 0.0, 0.3333, 0.3473], ["H", 0.1667, 0.6667, 0.325], ["H", 0.3333, 0.0, 0.325], ["H", 0.1667, 0.1667, 0.325], ["H", 0.3333, 0.5, 0.325], ["H", 0.5, 0.8333, 0.325], ["H", 0.5, 0.3333, 0.325], ["H", 0.6667, 0.6667, 0.325], ["H", 0.8333, 0.0, 0.325], ["H", 0.6667, 0.1667, 0.325], ["H", 0.8333, 0.5, 0.325], ["H", 0.0, 0.8333, 0.325], ["H", 0.0, 0.3333, 0.325], ["Si", 0.9978, 0.5003, 0.0005], ["Si", 0.1667, 0.8377, 0.999], ["Si", 0.0008, 0.0027, 0.0012], ["Si", 0.171, 0.3409, 0.9992], ["Si", 0.3337, 0.6715, 0.0004], ["Si", 0.3318, 0.1694, 0.9993], ["Si", 0.501, 0.5005, 0.9994], ["Si", 0.6713, 0.8363, 0.9986], ["Si", 0.4979, 0.9994, 0.0006], ["Si", 0.6673, 0.3343, 0.0008], ["Si", 0.833, 0.6671, 0.0008], ["Si", 0.834, 0.1702, 0.0009], ["C", 0.1655, 0.6695, 0.0126], ["C", 0.3326, 0.0028, 0.0129], ["C", 0.1672, 0.1718, 0.0127], ["C", 0.3364, 0.5049, 0.0126], ["C", 0.5028, 0.8348, 0.0125], ["C", 0.4998, 0.3339, 0.0128], ["C", 0.6665, 0.6676, 0.0128], ["C", 0.8341, 0.0032, 0.0131], ["C", 0.6652, 0.1668, 0.013], ["C", 0.8332, 0.5011, 0.0135], ["C", 0.0001, 0.8342, 0.0131], ["C", 0.0027, 0.336, 0.0131], ["Si", 0.1661, 0.6674, 0.0521], ["Si", 0.3329, 0.0005, 0.0521], ["Si", 0.1667, 0.168, 0.0521], ["Si", 0.3341, 0.5009, 0.0521], ["Si", 0.5008, 0.8331, 0.0521], ["Si", 0.4998, 0.3331, 0.0521], ["Si", 0.6661, 0.6666, 0.0521], ["Si", 0.8332, 0.0004, 0.0523], ["Si", 0.6659, 0.1664, 0.0524], ["Si", 0.8334, 0.5003, 0.0526], ["Si", 0.0002, 0.833, 0.0523], ["Si", 0.001, 0.3335, 0.0523], ["C", 0.1667, 0.5, 0.0653], ["C", 0.3333, 0.8333, 0.0653], ["C", 0.1667, 1.0, 0.0653], ["C", 0.3333, 0.3333, 0.0653], ["C", 0.5, 0.6667, 0.0653], ["C", 0.5, 0.1667, 0.0653], ["C", 0.6667, 0.5, 0.0653], ["C", 0.8333, 0.8333, 0.0653], ["C", 0.6667, 1.0, 0.0653], ["C", 0.8333, 0.3333, 0.0653], ["C", 0.0, 0.6667, 0.0653], ["C", 0.0, 0.1667, 0.0653], ["Si", 0.1667, 0.5, 0.1047], ["Si", 0.3333, 0.8333, 0.1047], ["Si", 0.1667, 1.0, 0.1047], ["Si", 0.3333, 0.3333, 0.1047], ["Si", 0.5, 0.6667, 0.1047], ["Si", 0.5, 0.1667, 0.1047], ["Si", 0.6667, 0.5, 0.1047], ["Si", 0.8333, 0.8333, 0.1047], ["Si", 0.6667, 1.0, 0.1047], ["Si", 0.8333, 0.3333, 0.1047], ["Si", 0.0, 0.6667, 0.1047], ["Si", 0.0, 0.1667, 0.1047], ["C", 0.1667, 0.6667, 0.1178], ["C", 0.3333, 0.0, 0.1178], ["C", 0.1667, 0.1667, 0.1178], ["C", 0.3333, 0.5, 0.1178], ["C", 0.5, 0.8333, 0.1178], ["C", 0.5, 0.3333, 0.1178], ["C", 0.6667, 0.6667, 0.1178], ["C", 0.8333, 0.0, 0.1178], ["C", 0.6667, 0.1667, 0.1178], ["C", 0.8333, 0.5, 0.1178], ["C", 0.0, 0.8333, 0.1178], ["C", 0.0, 0.3333, 0.1178], ["Si", 0.1667, 0.6667, 0.1571], ["Si", 0.3333, 0.0, 0.1571], ["Si", 0.1667, 0.1667, 0.1571], ["Si", 0.3333, 0.5, 0.1571], ["Si", 0.5, 0.8333, 0.1571], ["Si", 0.5, 0.3333, 0.1571], ["Si", 0.6667, 0.6667, 0.1571], ["Si", 0.8333, 0.0, 0.1571], ["Si", 0.6667, 0.1667, 0.1571], ["Si", 0.8333, 0.5, 0.1571], ["Si", 0.0, 0.8333, 0.1571], ["Si", 0.0, 0.3333, 0.1571], ["C", 1.0, 0.5, 0.17], ["C", 0.1667, 0.8333, 0.17], ["C", 0.0, 0.0, 0.17], ["C", 0.1667, 0.3333, 0.17], ["C", 0.3333, 0.6667, 0.17], ["C", 0.3333, 0.1667, 0.17], ["C", 0.5, 0.5, 0.17], ["C", 0.6667, 0.8333, 0.17], ["C", 0.5, 1.0, 0.17], ["C", 0.6667, 0.3333, 0.17], ["C", 0.8333, 0.6667, 0.17], ["C", 0.8333, 0.1667, 0.17], ["Si", 1.0, 0.5, 0.2094], ["Si", 0.1667, 0.8333, 0.2094], ["Si", 0.0, 0.0, 0.2094], ["Si", 0.1667, 0.3333, 0.2094], ["Si", 0.3333, 0.6667, 0.2094], ["Si", 0.3333, 0.1667, 0.2094], ["Si", 0.5, 0.5, 0.2094], ["Si", 0.6667, 0.8333, 0.2094], ["Si", 0.5, 1.0, 0.2094], ["Si", 0.6667, 0.3333, 0.2094], ["Si", 0.8333, 0.6667, 0.2094], ["Si", 0.8333, 0.1667, 0.2094], ["C", 0.1667, 0.6667, 0.2225], ["C", 0.3333, 0.0, 0.2225], ["C", 0.1667, 0.1667, 0.2225], ["C", 0.3333, 0.5, 0.2225], ["C", 0.5, 0.8333, 0.2225], ["C", 0.5, 0.3333, 0.2225], ["C", 0.6667, 0.6667, 0.2225], ["C", 0.8333, 0.0, 0.2225], ["C", 0.6667, 0.1667, 0.2225], ["C", 0.8333, 0.5, 0.2225], ["C", 0.0, 0.8333, 0.2225], ["C", 0.0, 0.3333, 0.2225], ["H", 0.1667, 0.6667, 0.2448], ["H", 0.3333, 0.0, 0.2448], ["H", 0.1667, 0.1667, 0.2448], ["H", 0.3333, 0.5, 0.2448], ["H", 0.5, 0.8333, 0.2448], ["H", 0.5, 0.3333, 0.2448], ["H", 0.6667, 0.6667, 0.2448], ["H", 0.8333, 0.0, 0.2448], ["H", 0.6667, 0.1667, 0.2448], ["H", 0.8333, 0.5, 0.2448], ["H", 0.0, 0.8333, 0.2448], ["H", 0.0, 0.3333, 0.2448], ["O", 0.5666, 0.8742, 0.6624], ["O", 0.9768, 0.3086, 0.8173], ["Ga", 0.0248, 0.6863, 0.6239], ["O", 0.4587, 0.1849, 0.8709], ["Nb", 0.8362, 0.2883, 0.9347], ["O", 0.6427, 0.2714, 0.7028], ["O", 0.1872, 0.1924, 0.9207], ["Ga", 0.4867, 0.1114, 0.7174], ["O", 0.863, 0.6841, 0.6035], ["O", 0.4756, 0.3322, 0.6531], ["Nb", 0.6815, 0.4916, 0.9396], ["O", 0.3407, 0.01, 0.6567], ["O", 0.8402, 0.1154, 0.9159], ["O", 0.7073, 0.1648, 0.6483], ["Nb", 0.3601, 0.2944, 0.7365], ["O", 0.9564, 0.4533, 0.7015], ["O", 0.5312, 0.4667, 0.738], ["O", 0.1569, 0.1606, 0.6554], ["O", 0.9919, 0.49, 0.9663], ["Ga", 0.4743, 0.1733, 0.9082], ["Ga", 0.2771, 0.7712, 0.7225], ["O", 0.0052, 0.6029, 0.8032], ["O", 0.5461, 0.0423, 0.8119], ["O", 0.3804, 0.5237, 0.9122], ["Nb", 0.0875, 0.285, 0.8437], ["O", 0.3458, 0.1558, 0.7059], ["Ga", 0.6428, 0.6231, 0.7131], ["O", 0.8059, 0.4541, 0.9205], ["O", 0.6761, 0.6696, 0.6447], ["Nb", 0.4964, 0.5086, 0.6447], ["O", 0.1762, 0.8529, 0.9645], ["O", 0.9919, 0.4996, 0.604], ["O", 0.7731, 0.1074, 0.6987], ["O", 0.6776, 0.8034, 0.7194], ["Ga", 0.3361, 0.3602, 0.9387], ["O", 0.8286, 0.441, 0.6567], ["Ga", 0.8354, 0.8335, 0.9458], ["O", 0.3131, 0.7637, 0.8177], ["O", 0.5009, 0.9894, 0.605], ["Nb", 0.5733, 0.1892, 0.8419], ["O", 0.1504, 0.3075, 0.6033], ["O", 0.6982, 0.663, 0.9224], ["O", 0.6896, 0.8414, 0.965], ["Ga", 0.574, 0.1865, 0.7827], ["O", 0.4927, 0.8821, 0.9158], ["Ga", 0.6254, 0.9137, 0.7014], ["O", 0.3295, 0.1475, 0.6033], ["O", 0.9689, 0.7694, 0.6523], ["Nb", 0.8012, 0.2855, 0.6859], ["O", 0.0011, 0.9915, 0.9674], ["Nb", 0.5789, 0.6693, 0.8898], ["O", 0.7531, 0.3459, 0.8395], ["Ga", 0.8211, 0.3355, 0.6247], ["O", 0.2637, 0.2324, 0.7699], ["O", 0.2172, 0.2402, 0.8279], ["O", 0.4731, 0.2297, 0.8114], ["Nb", 0.0294, 0.1695, 0.632], ["O", 0.4601, 0.1565, 0.7528], ["O", 0.2352, 0.7851, 0.7597], ["Ga", 0.3125, 0.5031, 0.694], ["O", 0.1645, 0.4527, 0.8645], ["O", 0.6152, 0.8107, 0.8189], ["Ga", 0.2752, 0.1533, 0.8027], ["O", 0.4828, 0.4942, 0.6045], ["O", 0.313, 0.6306, 0.7165], ["O", 0.5014, 0.4854, 0.9651], ["O", 0.302, 0.4942, 0.6541], ["O", 0.7071, 0.8667, 0.8853], ["Ga", 0.1629, 0.025, 0.9424], ["O", 0.9888, 0.1352, 0.8685], ["Ga", 0.8481, 0.8164, 0.6313], ["O", 0.5995, 0.0316, 0.8614], ["O", 0.9919, 0.9952, 0.6043], ["O", 0.5009, 0.347, 0.9222], ["O", 0.1773, 0.8365, 0.603], ["O", 0.4656, 0.9329, 0.7147], ["O", 0.1203, 0.7581, 0.7043], ["O", 0.4296, 0.7137, 0.8682], ["Ga", 0.1534, 0.5159, 0.9467], ["O", 0.682, 0.3462, 0.9666], ["Ga", 0.8795, 0.4048, 0.8075], ["O", 0.302, 0.6374, 0.6048], ["Ga", 0.1727, 0.5213, 0.6325], ["O", 0.0219, 0.3772, 0.9209], ["O", 0.98, 0.923, 0.9187], ["Ga", 0.0003, 0.0985, 0.9051], ["O", 0.6778, 0.3318, 0.6034], ["Nb", 0.6571, 0.9819, 0.6326], ["O", 0.8323, 0.1863, 0.9672], ["O", 0.244, 0.3349, 0.7144], ["Ga", 0.272, 0.5834, 0.8902], ["Ga", 0.6656, 0.0101, 0.8968], ["O", 0.4814, 0.98, 0.9667], ["O", 0.5013, 0.5487, 0.6861], ["Ga", 0.3254, 0.1632, 0.6676], ["Nb", 0.5029, 0.8553, 0.8353], ["O", 0.317, 0.1736, 0.9654], ["O", 0.1157, 0.6355, 0.651], ["O", 0.8466, 0.9936, 0.6448], ["O", 0.3183, 0.6784, 0.9659], ["O", 0.8337, 0.1658, 0.6037], ["O", 0.3151, 0.0034, 0.9216], ["O", 0.825, 0.663, 0.9662], ["O", 0.6477, 0.1737, 0.9138], ["O", 0.6139, 0.5743, 0.8656], ["Nb", 0.1752, 0.7749, 0.7954], ["Nb", 0.9633, 0.6275, 0.6839], ["O", 0.7588, 0.3179, 0.779], ["O", 0.8087, 0.6214, 0.7018], ["O", 0.1923, 0.3722, 0.9645], ["O", 0.2143, 0.6638, 0.9184], ["Nb", 0.3492, 0.8538, 0.9392], ["Ga", 0.339, 0.0006, 0.6203], ["O", 0.002, 0.3225, 0.6455], ["O", 0.1883, 0.9527, 0.8035], ["O", 0.6683, 0.8505, 0.604]]}, "definitions": "The barrier for holes is the channel's valence edge less the insulator's, and that for electrons is the insulator's conduction edge less the channel's. By our own rule, the glass's valence edge passes over one filled level for every 20 anions, which in oxides usually puts it 0.2 to 0.7 eV under the highest, and with nitrogen can put it further. Its conduction edge passes over up to as many empty levels that are spread over fewer than ten atoms.", "run_times": ["r²SCAN and HSE06 on the channel's crystal (8 atoms): 8 s on 16 vCPUs (Intel Xeon).", "melt, quench and vibrations of the glass with PET-MAD, 6 runs (110 atoms): 2,118 to 2,703 s each on 4 vCPUs (AMD EPYC).", "r²SCAN relaxation of the glass in the DFT code, 6 runs (110 atoms): 186 to 774 s each on 16 vCPUs (AMD EPYC, Intel Xeon).", "levels of the glass in the DFT code, once with HSE06 and twice with dielectric-dependent PBE0, 6 runs (110 atoms): 382 to 676 s each on 16 vCPUs (AMD EPYC, Intel Xeon).", "melt and quench of the insulator on the channel with PET-MAD, 10 runs (284 atoms): 1,337 to 2,484 s each on 16 vCPUs (AMD EPYC).", "r²SCAN relaxation of the stack in the DFT code, 10 runs (380 atoms): 254 to 841 s each on 16 vCPUs (Intel Xeon)."]}